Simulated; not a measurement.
{"series": "the W 4f line of W that is bonded to ten W and one Hf at an interface, from that of the W electrode there, by the stack", "what_changes": "the stack, and the atom's own place and strain", "about": "These values are gathered from the members' own records, and the series may have further members that aren't given here. A pair of members is compared in the methods that have both. The methods disagree on it if two put it in opposite orders, each by more than any stated margin, and it's otherwise too close to tell if one is within that margin. Signs are counted likewise. A percentage is null where the mean size is within the margin. Agreement between methods doesn't show that they're right.", "quantities": [{"quantity": "its shift, in eV", "methods_and_checks": ["XPS binding energies by ΔSCF in VASP 6.6.1, with plane waves to 420 eV and PAW potentials, in the meta-GGA r²SCAN, the meta-GGA LAK and the GGA PBEsol, each self-consistent. A binding energy is the total energy with one core electron taken from one atom, less the ground state's, with the atoms held. The valence electrons relax about the hole. The hole is spherical and has no spin, and the other core electrons are frozen, so there are no multiplets, spin–orbit splittings, satellites or widths. The structures were relaxed beforehand in our DFT code's r²SCAN. The runs have the one k-point (¼, ¼, 0), 0.2 eV of Gaussian smearing and no spin. The electron goes to the Fermi level, so the cell stays neutral. The hole's periodic images are removed by this study's own model of a Gaussian charge between grounded plates, with the oxide's calculated optical permittivity. The metal's electrons screen the hole, partly on its own atom, whose gain is counted in the bands within about 1 eV of the Fermi level. Holes are made only in the metal and within about 5.5 Å of it, since in so small a cell a further one and its images can pull the oxide's conduction band down to the Fermi level. Each binding energy is calculated as a difference from the same line in a gas, and put on an absolute scale by the measured W 4f₇/₂ at 37.92 eV in W(CO)₆ (as given in Chen, Lawrence Berkeley Laboratory preprint LBL-11443, 1980). A shift uses no measured value. Against measurements, this study's HSE06 values (r²SCAN's at metals) were off on average by 0.32 eV (28.4%) in 55 shifts of atoms at interfaces or defects (with the right sign in 50 of the 51 of 0.3 eV or more), 0.33 eV (12.1%) in 16 shifts between layers (with the right sign in 16 of the 16 of 0.3 eV or more) and 0.42 eV (42% of a typical shift of 1 eV) in 38 lines counted from another element's or from a metal's Fermi level. Our marks are 25% with nine right signs in ten for each of the first two groups, and 0.5 eV for the third. By those, the first misses. Without GeO₂'s values, whose miss led us to change Ge's PAW file, the first group was 0.29 eV (26.6%) off, and the first misses. 49 more measured values have no calculated one. A measured peak's assignment to a bonding is itself often inferred, and some were measured on another shell, as Ga's and Ge's 3d. Of the shifts in the first two groups, W's 3 were 0.08 eV (22%) off, too small. As a test of the frozen core, HSE06's shifts between gas molecules were set against all-electron ΔSCF in PySCF: W 4f was, in one shift, 0.20 eV (5%) too large. Each value is one atom's, in one small model, and atoms of one bonding differ by a few tenths of an eV in a glass. The core is frozen but for the hole."], "members": [{"member": "W4 in a stack of amorphous HfO₂ between W(110) electrodes, in the electrode's outer plane at interface 2", "note": "In r²SCAN this glass's bands lie about 0.3 eV lower in its middle than near its faces, which a charged defect feels. ", "r²SCAN": -0.58, "LAK": -0.62, "PBEsol": -0.54}, {"member": "W65 in a stack of monoclinic HfO₂(010) between W(110) electrodes, in the electrode's outer plane at interface 1", "r²SCAN": -0.65, "LAK": -0.68, "PBEsol": -0.59}], "agreement": {"margin": 0.1, "all methods": {"on_each_member's_sign": {"agree": 2, "disagree": 0}, "on_each_pair's_order": {"agree": 0, "disagree": 0, "too_close_to_tell": 1}}, "LAK against r²SCAN": {"on_each_member's_sign": {"agree": 2, "disagree": 0}, "on_each_pair's_order": {"agree": 0, "disagree": 0, "too_close_to_tell": 1}, "mean_difference": -0.035, "mean_absolute_difference_as_percent_of_the_mean_size": 5.7, "mean_absolute_difference_in_changes_between_members_as_percent_of_their_mean_size": null}, "PBEsol against r²SCAN": {"on_each_member's_sign": {"agree": 2, "disagree": 0}, "on_each_pair's_order": {"agree": 0, "disagree": 0, "too_close_to_tell": 1}, "mean_difference": 0.05, "mean_absolute_difference_as_percent_of_the_mean_size": 8.1, "mean_absolute_difference_in_changes_between_members_as_percent_of_their_mean_size": null}}}]}